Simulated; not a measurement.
{"formula": "Y4MgCo", "space_group": "F-43m", "property": "orbital make-up of the electronic states", "method": {"name": "r²SCAN, with Löwdin's projections of the states", "program": "our DFT code", "known_error": "In our tests on 61 crystals, our DFT code and VASP agreed within 0.05 eV on a centre and 1 point on a share nine times in ten, but another choice of orbitals often changes a share by 10 to 60% of itself, and typically moves a centre by 0.1 eV, or by 0.3 for an early metal's d and 0.7 for a metal's p."}, "notes": ["Our DFT code projects the states on free atoms' orbitals, made orthogonal by Löwdin's method, and our own script averages over energy, so counts and shares are approximate.", "A shell's centre is the mean energy of the middle 80% of its filled states, over all its element's atoms, and its marks are the means around their 10% and 90% points. Its count includes its share of the bonds, so a formally empty shell has one too.", "Energies are from the Fermi level, and states are counted down to −12 eV, or −17 for Y 4d. A shell may have gaps between its marks, so its centre is a mean and needn't be a level. Weight in a distant band can pull a mark far out, and the centre too.", "Densities of states are of both spins, and are converged to about 5%, except beside narrow peaks and in dips. Those at the Fermi level are averaged over about 0.1 eV, so beside a steep edge they take in its tail.", "The rest of the states lies in shells that aren't named, such as most elements' outer s, or in no orbital, as between the atoms. Most metals' empty p shells aren't projected on, so their neighbours' counts and shares take in part of that weight.", "The d shell of Y is wide enough to take in part of the neighbours' states, so its weight in the filled states and at the Fermi level can be too high.", "The remaining notes are on the crystal's structure and ground state.", "r²SCAN puts the magnetic metals Cr, Fe and Co too low in energy beside many of their compounds, so one that has been made can seem unstable, most of all where that element is among its competing phases.", "r²SCAN can give a metal moments that are too large, or that the real one lacks, and can choose the wrong order."], "structure": {"cell": {"a": 13.655}, "sites": [["Y", "16e", 0.0943, 0.0943, 0.0943], ["Y", "24f", 0.3118, 0, 0], ["Y", "24g", 0.5631, 0.25, 0.25], ["Mg", "16e", 0.3285, 0.3285, 0.3285], ["Co", "16e", 0.8901, 0.8901, 0.8901]], "relaxed_in": "r²SCAN", "starting_structure": "a calculated one from the Materials Project"}, "values": {"filled_shells": {"Y 4d": {"electrons_per_atom": 2.2, "centre_eV": -1.2, "lower_mark_eV": -2.6, "upper_mark_eV": -0.2}, "Co 3d": {"electrons_per_atom": 8.0, "centre_eV": -1.53, "lower_mark_eV": -2.2, "upper_mark_eV": -0.7}}, "states_at_the_fermi_level_per_eV_per_atom": 0.85, "mean_states_per_eV_per_atom_in_ranges_from_the_fermi_level": {"−1.5 to 0 eV": 1.17, "−0.3 to 0 eV": 1.18, "0 to 0.3 eV": 0.91, "0 to 1.5 eV": 0.99}, "shares_at_the_fermi_level_percent": {"Y 4d": 71, "Co 3d": 8, "the rest": 21}, "states_at_the_fermi_level_per_eV_per_atom_of_its_element": {"Y 4d": 0.92, "Co 3d": 0.39}}, "ground_state": {"method": "r²SCAN", "program": "our DFT code", "energy_above_hull_meV_per_atom": 19, "magnetic_order": "antiferromagnetic"}, "notes_on_the_results": {"notes": ["Within 1.5 eV of the Fermi level the density of states, per eV and atom and averaged over about 0.1 eV, is highest (1.62) at −1.25 eV. It stays above half of that from −2.38 to +1.18 eV, which reaches beyond those 1.5 eV. Within 1.5 eV of the Fermi level it is lowest (0.48) at +1.30 eV."]}, "run_times": {"this_property": ["Our DFT code, r²SCAN single point with density of states (48 atoms, 48 k-points, 245-point k-mesh for the density of states, spin-polarised): 15 min on 16 vCPUs (AMD EPYC)."]}}